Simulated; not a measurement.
{"formula": "Rb3Al2H9", "space_group": "P6_3/mmc", "property": "effective masses", "method": {"name": "r²SCAN without spin–orbit coupling or phonons, as the bare bands' conductivity masses, averaged over each edge's carriers at 300 K", "program": "The DFT code and BoltzTraP2 26.3.1", "known_error": "In our tests against HSE06 with spin–orbit coupling, r²SCAN's mean masses were 8% off for the electrons of 12 semiconductors and 13% off for the holes of nine, which were mostly too light."}, "notes": ["A carrier's mass is the harmonic mean over directions.", "The distance to the next band is the least at one k-point, among the states within 0.1 eV of the edge.", "Coordinates of k are in the reciprocal axes of the conventional cell.", "The remaining notes are on the crystal's structure and ground state.", "The gap in r²SCAN is typically 20 to 30% too narrow, by our tests."], "values": {"electron_mass_mₑ": 0.55, "electron_masses_by_direction_mₑ": {"in the ab plane": 0.49, "along c": 0.75}, "electron_density_of_states_mass_mₑ": 0.87, "effective_density_of_conduction_states_at_300_K_per_cm3": 2e+19, "conduction_bottom_at": "near k = (0, 0, 0.33)", "distance_to_the_next_conduction_band_eV": 0.0, "hole_mass_mₑ": 1.9, "hole_masses_by_direction_mₑ": {"in the ab plane": 1.9, "along c": 1.9}, "hole_density_of_states_mass_mₑ": 3.9, "effective_density_of_valence_states_at_300_K_per_cm3": 2e+20, "valence_top_at": "M", "distance_to_the_next_valence_band_eV": 0.0}, "structure": {"cell": {"a": 5.937, "c": 14.445}, "sites": [["Rb", "2b", 0, 0, 0.25], ["Rb", "4f", "1/3", "2/3", 0.0797], ["Al", "4f", "1/3", "2/3", 0.6606], ["H", "6h", 0.5376, 0.0752, 0.25], ["H", "12k", 0.1907, 0.3814, 0.6039]], "relaxed_in": "r²SCAN", "starting_structure": "a calculated one from the Alexandria database"}, "ground_state": {"method": "r²SCAN", "program": "dft", "energy_above_hull_meV_per_atom": 0, "magnetic_order": "none"}, "run_times": {"this_property": ["r²SCAN single point with band energies, 6 runs (28 atoms, 32 k-points): from 6 s (bands at 16 k-points) to 18 s (bands at 320 k-points) on 16 vCPUs, summing to 70 s.", "BoltzTraP2, band interpolation and Boltzmann transport (28 atoms, 7 bands, 257 irreducible k-points): 10 s on 4 vCPUs (AMD EPYC).", "Together these used 19 vCPU-minutes."]}}